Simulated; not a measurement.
{"formula": "Sc3Cu2Zn3", "space_group": "P-62m", "property": "relaxed structure and formation energy", "method": {"name": "r²SCAN", "program": "dft", "known_error": "On alloys and other crystals with few anions or none in our tests, it missed measured formation enthalpies by 0.05 eV per atom and volumes by 1.5% on average. Its competing phases and elements may have used any of our builds. Put on one zero, their energies agreed within 0.13 meV per atom in nine of ten, but about one magnetic run in fifty ended in another state."}, "notes": ["A learned potential took the relaxation's first steps, and DFT finished it. No distortion of lower symmetry was looked for, except any that an order of spins or orbitals brings, so the crystal may be unstable against one.", "The hull is built from a list of measured and predicted phases of these elements, in the same method. Most of those were relaxed by a learned potential and then loosely by DFT, which in a few left the potential's cell as it was.", "In our tests the cohesive energies of 22 transition metals missed by 0.4 eV per atom on average, and a compound carries its elements' errors in proportion.", "The states at the Fermi level are averaged over about 0.1 eV.", "The formation energy is relative to hcp Sc (ferromagnetic in r²SCAN, unlike the real metal; the moments lower that metal by about 40 meV per Sc atom), fcc Cu and hcp Zn.", "Our list of phases has no other structure of this formula, so none was compared."], "structure": {"cell": {"a": 6.692, "c": 3.537}, "sites": [["Sc", "3f", 0.4028, 0, 0], ["Cu", "2d", "1/3", "2/3", 0.5], ["Zn", "3g", 0.767, 0, 0.5]], "relaxed_in": "r²SCAN", "before_relaxation": {"source": "a calculated one from the Alexandria database", "space_group": "P-62m", "cell": {"a": 6.774, "c": 3.545}, "sites": [["Sc", "3f", 0.4041, 0, 0], ["Cu", "2d", "1/3", "2/3", 0.5], ["Zn", "3g", 0.7665, 0, 0.5]]}}, "values": {"formation_energy_eV_per_atom": -0.288, "energy_above_hull_meV_per_atom": 67, "cohesive_energy_eV_per_atom": 3.32, "band_gap_eV": 0.0, "states_at_fermi_level_per_eV_per_atom": 0.7, "unenhanced_sommerfeld_coefficient_mJ_per_K2_per_mol_of_atoms": 1.65, "density_g_per_cm3": 5.54, "volume_Å3_per_atom": 17.15, "magnetic_order": "none", "dimensions_of_bonding": 3, "is_polar": false, "nearest_neighbours_Å": {"Cu–Zn": 2.63, "Sc–Cu": 2.7}, "neighbours": {"Sc": "4 Cu at 2.70 Å, 6 Zn (4 at 2.94 and 2 at 3.01 Å) and 6 Sc (4 at 3.53 and 2 at 3.54 Å)", "Cu": "3 Zn at 2.63 Å and 6 Sc at 2.70 Å", "Zn": "2 Cu at 2.63 Å, 2 Zn at 2.70 Å and 6 Sc (4 at 2.94 and 2 at 3.01 Å)"}, "shortest_distances_of_other_pairs_Å": {"Cu–Cu": 3.54}, "lowest_mixture_of_other_formulas": [{"formula": "ScCuZn", "space_group": "P-62m", "share_of_atoms": 0.75, "formation_energy_eV_per_atom": -0.338, "structure_is_from": "OQMD"}, {"formula": "ScZn", "space_group": "Pm-3m", "share_of_atoms": 0.25, "formation_energy_eV_per_atom": -0.407, "structure_is_from": "the Materials Project"}], "energy_above_that_mixture_meV_per_atom": 67}, "notes_on_the_results": {"notes": ["No lower state came from starting with parallel or opposed spins."]}, "run_times": {"relaxation_and_ground_state": ["The learned potential PET-MAD, first guess at the structure, which DFT may not use (8 atoms): 12 s on 4 vCPUs (AMD EPYC).", "r²SCAN single point, 9 runs: from 12 s (8 atoms, 270 k-points, light settings) to 35 s (16 atoms, 135 k-points, spin-polarised, light settings) on 4 vCPUs (AMD EPYC), summing to 3.4 min.", "r²SCAN single point, 3 runs (16 atoms, 180 k-points, spin-polarised, light settings): 23 to 29 s each on 16 vCPUs (AMD EPYC), summing to 76 s.", "r²SCAN relaxation (8 atoms, 396 k-points, 5 steps): 27 s on 4 vCPUs (AMD EPYC).", "r²SCAN relaxation (8 atoms, 896 k-points, 6 steps): 18 s on 16 vCPUs (AMD EPYC).", "r²SCAN single point with band energies (8 atoms, 396 k-points, bands at 158 k-points): 25 s on 4 vCPUs (AMD EPYC).", "Together these used 43 vCPU-minutes."]}}